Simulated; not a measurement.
{"formula": "Sr2MgMoO6", "space_group": "C2/m", "property": "refractive index and optical absorption", "method": {"name": "r²SCAN by independent particles, moved to HSE06's gap, without excitons, local fields, phonons or spin–orbit coupling", "program": "dft", "known_error": "In our tests on 54 crystals with direct gaps over 1.2 eV, it missed the refractive index measured below the gap by 3% on average, while Abbe numbers were about a quarter too high, and absorption near the edge was often only half the measured."}, "notes": ["The onsets share the error of HSE06's gap. In our tests on 25 oxides of early transition metals to which it gave 2 to 4 eV, HSE06 missed the measured gap, mostly an edge of absorption, by 0.4 eV on average, and was usually too wide.", "Coordinates of k are in the reciprocal axes of the conventional cell.", "The remaining notes are on the crystal's structure and ground state.", "A measured crystal that otherwise matches it is reported with a distortion to a lower symmetry, which the calculated one lacks.", "The gap in r²SCAN is typically 20 to 30% too narrow, by our tests."], "structure": {"cell": {"a": 9.658, "b": 5.576, "c": 5.609, "beta": 125.44}, "sites": [["Sr", "4i", 0.2502, 0, 0.7479], ["Mg", "2a", 0, 0, 0], ["Mo", "2d", 0, 0.5, 0.5], ["O", "4i", 0.2593, 0, 0.2112], ["O", "8j", 0.025, 0.2582, 0.2849]], "relaxed_in": "r²SCAN", "starting_structure": "a calculated one from the Alexandria database"}, "values": {"refractive_index_at_long_wavelengths": 2.16, "electronic_permittivity": 4.67, "refractive_index_at_589_nm": 2.25, "birefringence_at_long_wavelengths": 0.007, "birefringence_at_589_nm": 0.006, "abbe_number": 16, "onset_of_direct_absorption_at_1_per_μm_eV": 3.81, "onset_above_band_gap_eV": 0.27, "onset_of_direct_absorption_at_10_per_μm_eV": 4.16, "direct_absorption_at_589_nm_per_μm": 0, "efficiency_of_an_ideal_solar_cell_0.5_μm_thick_by_direct_absorption_percent": 0.4}, "measured": ["The measured optical gap is 2.7 eV, at room temperature, from the onset of optical absorption, for the crystal whose published structure has space group P-1 (quoted by Berger and Neaton, Physical Review B, 2012).", "A measured optical gap includes the effect of vibrations, which usually narrow it, by as much as 1 eV in the widest gaps. The exciton's binding lowers it too, and only some calculations include that. It can lie above a calculated one where the gap is indirect or forbidden, or where it is read from a Tauc plot, which depends on the kind of transition that is assumed."], "ground_state": {"method": "r²SCAN", "program": "dft", "energy_above_hull_meV_per_atom": 0, "magnetic_order": "none"}, "notes_on_the_results": {"notes": ["Every transition is moved up by 0.98 eV, which makes the least direct gap 3.55 eV, as in HSE06. That is also its band gap, to within 0.02 eV.", "The transition across r²SCAN's least direct gap, at the zone-boundary point k = (1, 0, 0), is forbidden or nearly so: its Kane energy 2|p|²/m is under 0.01 eV. The first transition at that point whose mean Kane energy is 1 eV or more lies 0.68 eV higher.", "The polarisations' onsets lie close together: their spread, from where one reaches 1 per μm to where all do, is 0.03 eV.", "Up to 11 eV, the mean ε₂, smoothed by 0.1 eV, has peaks of 8.5 at 4.6 eV and 6.6 at 9.8 eV."]}, "run_times": {"this_property": ["HSE06 single point with band energies (10 atoms, 4×4×4 k-mesh, bands at 4 k-points): 11 s on 16 vCPUs (AMD EPYC).", "r²SCAN single point with independent-particle optics (10 atoms, 5×5×5 k-mesh, 84 bands, k·p interpolation between the k-points): 38 s on 4 vCPUs (AMD EPYC).", "r²SCAN single point with independent-particle optics (10 atoms, 5×5×5 k-mesh, 1 k-point for the optics, 31 empty bands): 13 s on 4 vCPUs (AMD EPYC).", "Together these used 6.3 vCPU-minutes."]}}